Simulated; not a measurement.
{"film": "Ru", "face": "Ru(0001)", "precursor": "Ru(acac)2(CO)2", "co_reactants": ["(CH3)2NNH2"], "abbreviations": {"Hacac": "acetylacetone (enol), C5H8O2", "acac": "acetylacetonate, C5H7O2"}, "about": "A calculated cycle of thermal atomic layer deposition (ALD), in growth on one face of the film itself, so it says nothing of nucleation on another material. Its values are calculated, and use a measurement only where they say so. The precursor and the process may never have been tried, and volatility wasn't calculated. * marks an adsorbed species, (g) a gas and (s) a solid. Formulas show which atoms are joined, and no multiple bonds.", "caveat": "In rev-vdW-DF2's tests of this slab with Cl, CO and an adatom, a finer k-mesh than the energies' moved an energy of adsorption by up to 0.01 eV (0.5%), a wider cell (where the site was the same) by 0.01 eV (0.6%), and more held layers by 0.07 eV (3.3%), where the percentages are of those energies' mean size.", "series": ["Thermal ALD on Ru(0001) with (CH3)2NNH2, in which the metal's precursor changes", "Thermal ALD on Ru(0001) from Ru(acac)2(CO)2, in which the co-reactant changes", "Thermal ALD from Ru(acac)2(CO)2 and (CH3)2NNH2, in which the film or its face changes"], "conditions": "Ru(acac)2(CO)2 at 10 Pa for 2 s, then (CH3)2NNH2 at 100 Pa for 10 s, each followed by 5 s in vacuum.", "method": {"slab": "The slab was cut from the crystal at rev-vdW-DF2's lattice (a = 2.711, c = 4.276 Å), and is 6.4 Å thick, with its lowest 50% of atoms held.", "dft": "Plane-wave PAW DFT in our DFT code. Each adsorbed fragment and each step was calculated alone on a slab about 11 to 14 Å wide. Learned potentials proposed poses and paths, and rev-vdW-DF2 gave the structures and the adsorbates' harmonic vibrations. r²SCAN+rVV10, optB88-vdW and RPBE are single points on those. optB88-vdW is close kin to rev-vdW-DF2, so their agreement shows little. RPBE has no dispersion, and can leave a molecule unbound on those structures, which acts as a false barrier to its landing, so its kinetics means little for bulky precursors.", "network": "The steps were listed by rule: the loss of each ligand, the scissions of small fragments, chosen transfers of H and of ligands, and the ways to volatile products. A step outside that list may be faster. A metal complex or silane that any of our cycles doses is taken only in the pose in which it lands, even where a step makes it on the face. Some have a form that is lower by 0.2 to about 2 eV, so such a step can be far too slow. A larger ligand breaks down only by the one or two routes that a rough search with the learned potential PET-MAD found easiest, and takes H in one order. That choice matters: for one Ru precursor, adding other cycles' carbon fragments cut the growth 7 to 600 times, and the precursor's own deposition thousands of times.", "rates": "Harmonic transition-state theory, on the adsorbates' own modes less a saddle's lowest, with those under 50 cm⁻¹ raised to that, and ideal gases with their full entropy. There's no tunnelling, and equivalent paths count once. Diffusion and a molecule's landing in its adsorbed state are assumed to have no barrier. An atom joins or leaves a solid, with no barrier, as a bare adatom. On a flat face a lone one usually lies well above the solid, so the last ligand may leave more easily at a real step or island. A metal atom can also do so with one of the face's O, as at a kink, and in a further run with one halogen. Either can give etching, which may or may not be real. Where DFT's layers of a compound film's own elements, or of Al or Zn, gather into islands, atoms also pass straight between those and the solids, which can speed etching as well as growth, though a step's values are a lone adatom's. Other atoms first have to leave theirs.", "simulation": "Our own mean-field rate equations, with 15 sites a nm² and nothing fitted to measurements, ran from the clean face for up to 100 cycles. Residues can go on building up for thousands, so even a growth that isn't marked as still changing may later fall, or stop. By-products never return, one with a metal, Si or B but no C or H leaves no faster than its vapour pressure in that functional allows (where it isn't also a reactant, and the calculated solids and 100 Pa of O2 can make it up; RPBE's is often many powers of ten above the others', and can give false etching), and the face keeps its structure. In a cycle, residues stay on top and block the face, and a solid that their chemical potentials favour is only noted. The precursor was also run by itself, on the steps that all its cycles on this face share, and once more with its metal's carbides, nitrides, oxides and phosphides free to grow and one atomic layer of the film within reach. Any carbon of its own can also become graphite, with no barrier, in a third such run, and in no other. In those three its own O, and its N except on a nitride, are crowded as its other fragments are. No other solid has a surface of its own, so the model can miss the growth of an oxide that ends a real window. The cycles ended sooner only where they repeated exactly, or were very slow to integrate. Any others are marked as still changing if their deposit varied by over 5% plus 0.005 atoms a nm² in the last 30, unless they swing. A swing's mean can depend on the time steps. Bare foreign adatoms that are under 1e-20 a site name no solid, unless the face also holds islands of them, or bare carbon chains.", "crowding": "A fragment's binding weakens as in DFT's layers of it, or of one with the same two or more atoms other than H, and steeply beyond the densest, which a small cell can make too sharp for a large ligand. Any other, and NH3, is raised by the layer's spreading pressure times its van der Waals footprint, and if it's volatile by at most its binding. Any attraction in DFT's layers is left out, unless single atoms gather into islands. A gas with a calculated vapour pressure counts as volatile above 1e-4 Pa, a sharp switch that can itself start or stop the growth. Only this cycle's own layers lend their curves, so another cycle on this face may crowd the same fragment differently. A molecule that may lie on top of the layer takes almost no room, so one that evaporates slowly can pile up past a layer. A metal complex's saddle is raised as its reactants are, and any other by the mean of its two sides. There are no hydrogen bonds between unlike species, so NH3 and H2O are hindered too much. In 5678 of our rev-vdW-DF2 calculations of a fragment or a saddle in a layer of another, made after this rule was chosen, the mean rise was 0.52 eV, and 0.80 eV by this rule, whose mean error was 0.50 eV (77% of the rises' mean size). 40% of those layers were of O, CO, Cl or F, and 75% on pure metals. A full layer can jam, since a step's products need their whole size in it, which can give a false lack of growth. Growth can be very sensitive to those sizes: making one residue 7% smaller cut one cycle's a hundredfold, and giving fragments that differ only in H their own sizes, in place of one, moved some onsets by over 200 K, in several functionals alike. The model also assumes that H crowds only H, that bare metal atoms crowd only each other, that a co-reactant's own O, N, halogen, Si, B, Al or Zn species crowd only each other (but for O beside a halide or oxide precursor), and that all the rest crowd each other. In DFT's layers those groups do crowd each other. The assumption stands in for a real layer's defects and for reactions on top of it, so the groups' amounts can add up to more than a real face holds. One further run has a single group. Where a layer was calculated in two cells, and its lone fragment binds more strongly in the wider one than in the narrower, that gain is left out, as is any smaller repulsion."}, "checks_against_measurements": ["This model missed our pass mark against published processes (70% of each outcome right, and temperatures within 50 K, better than guessing their median and 75% in order). So did an earlier version, whose cases guided its changes. It ran at its own doses, on flat faces, and is fitted to no case, but wasn't built blind to any. Growth counted, self-limited or not, at any temperature that the paper tried, unless one foreign solid stayed favoured. The figures are rev-vdW-DF2's. Its new cases are too few for a pass. Of 6 processes that grew the metal, it grew it in 3, but all of those are just old cases with one more dose. In 6 that grew an oxide or a nitride, it grew no metal, but nothing else either. For 7 precursors, its temperatures of decomposition were a mean 219 K from the published ones (42% of the absolute temperature; +162 K with its sign), or 120 K (23%; +40 K) if their carbon can become graphite, against 85 K for guessing their median. Many of the published ones are only upper bounds, and one is disputed. On the old cases, which are no test of the changes, it grew the metal in 19 of the 24 that did (RPBE in 4, and rev-vdW-DF2 in 2 if every adsorbate crowds every other), and wrongly in 3 of the 11 that didn't. It was off by 78 K (16%; +58 K) in 18 lowest reported temperatures of growth, against 47 K for guessing, and by 267 K (50%; +255 K) in 8 of decomposition, or 126 K (24%; +37 K) with graphite, against 86 K. Temperatures outside 50 to 650 °C count as those ends, and without graphite 9 of the 15 precursors didn't decompose below 650 °C. Most of the processes that grew the metal burn the ligands of Ru, Rh or Ir, and none confirms the model's growth from a chloride, or of a silicide or an aluminide.", "Against the tabulated enthalpies of 26 whole reactions of 12 precursors (halides, carbonyls and RuO₄), for each molecule of precursor, the mean absolute error was 1.57 eV (47% of the mean size) in rev-vdW-DF2, 1.59 (47%) in r²SCAN+rVV10, 1.94 (57%) in optB88-vdW and 1.76 (52%) in RPBE. Every one was too far uphill in every method, so the methods' spread doesn't show this error. VASP repeated three of them in all but RPBE, and was a further 0.05 to 0.36 eV uphill (2% to 13% of the error). In rev-vdW-DF2, 93 differences between them of over 0.3 eV (5.1 on average) were 15% off, and 95% had the right sign. So rev-vdW-DF2 missed our pass mark (0.5 eV and 15%). For 3 that burn two precursors' ligands, the mean absolute error was 5.53 eV (8.9% of the mean size) in rev-vdW-DF2, 4.46 (7.1%) in r²SCAN+rVV10, 5.67 (9.1%) in optB88-vdW and 4.88 (7.8%) in RPBE. So rev-vdW-DF2 missed our pass mark (the same).", "Against 15 barriers of small molecules on Ru, Rh, Ir and NiAl, derived from measurements (three are those of functionals that match molecular beams, one of them RPBE), the mean absolute error was 0.41 eV (46% of the mean size) in rev-vdW-DF2, 0.50 (55%) in r²SCAN+rVV10, 0.35 (39%) in optB88-vdW and 0.16 (18%) in RPBE. On average rev-vdW-DF2 put the 7 from the gas 0.56 eV (77%) too low, the 5 splittings on the surface 0.29 eV (31%) too low and the 3 recombinations 0.28 eV (22%) too high. In rev-vdW-DF2, 29 differences between them of over 0.2 eV (0.87 on average) were 58% off, and 86% had the right sign. So rev-vdW-DF2 missed our pass mark (0.2 eV and 25%, with differences under 50% off and 85% right in sign). RPBE met it. Trends between faces are barely tested. No measured case had a halogen, a precursor or a large ligand, or was on Mo or a silicide.", "Against 9 binding energies of H, O and small molecules on Ru, Rh and Ir, derived from measurements, the mean absolute error was 0.33 eV (29% of the mean size) in rev-vdW-DF2, 0.49 (43%) in r²SCAN+rVV10, 0.33 (29%) in optB88-vdW and 0.29 (25%) in RPBE. In rev-vdW-DF2, all of them were too strong. RPBE's error is mostly that of NH₃ and two alkanes, which it binds too weakly or not at all. In rev-vdW-DF2, 7 differences between them of over 0.2 eV (0.61 on average) were 25% off, and 100% had the right sign. So rev-vdW-DF2 missed our pass mark (0.2 eV and 25%, with differences under 50% off and 85% right in sign). Trends between faces are barely tested. No measured case had a halogen, a precursor or a large ligand, or was on Mo or a compound."], "this_network": {"fragments": 92, "steps": {"with a saddle": 148, "with no saddle on their lowest proposed path": 3, "with an estimated top": 1}, "layers": 17}, "how_steps_are_given": "Each functional's list is the reaction energy and the barrier (electronic, in eV), and log10 of the rate constant per second at 200, 300 and 400 °C. All are for the bare face, and count from reactants that lie apart, so crowding changes them. A rate is the constant times each reactant's coverage, and a landing's is for one site at its dose's pressure. The bonds and the prefactor are rev-vdW-DF2's, and the prefactor goes with the electronic barrier at 300 °C. The lists of fastest steps rank only scissions, chosen transfers and desorption, and not additions or most other reverse steps, which may be faster.", "cycle": {"simulation": "rev-vdW-DF2's at 375 °C", "outcome": "self-limited growth, with solid C favoured", "its last cycle's balance for each Ru atom, to two figures, without traces but with side reactions, which an endless supply of gas can make huge": "Ru(acac)2(CO)2(g) + 34000 (CH3)2NNH2(g) → Ru(s) + 5.4 CH3NCH2(g) + 0.21 C2H4(g) + 0.15 C2H2(g) + 68000 HCN(g) + 6 CO(g) + 100000 H2(g) + 0.071 NH3(g)", "route": "One closed route along that cycle's net flows, for one unit of Ru. Others run beside it, so its net reaction needn't be the balance.", "net": {"reaction": "Ru(acac)2(CO)2(g) + 6 (CH3)2NNH2(g) → Ru(s) + 6 CH3NCH2(g) + 6 HCN(g) + 6 CO(g) + 13 H2(g)", "electronic energy, and free energy at 200, 300 and 400 °C with each gas at 1 bar, in eV": {"rev-vdW-DF2": [19.65, -0.93, -4.39, -7.88], "r²SCAN+rVV10": [22.17, 1.59, -1.87, -5.36], "optB88-vdW": [18.62, -1.97, -5.43, -8.92], "RPBE": [15.49, -5.1, -8.56, -12.04]}, "agreement": "The functionals agree on the sign at 300 °C, where they differ by up to 6.69 eV, or 132% of its mean size.", "by_other_methods": {"about": "Enthalpy at 298 K, partly from measurement. The gases and the solid's free atoms are in each method, in Gaussians, with rev-vdW-DF2's vibrations. The atoms condense by their elements' measured enthalpies of sublimation (CRC Handbook, 2000), and a compound forms from its elements in rev-vdW-DF2. It has no spin–orbit coupling, whose lowering of a heavy atom would put deposition further downhill. No rate or simulation uses it. Against the tabulated enthalpies of 12 reductions of gaseous halides and oxides by H₂, the mean absolute error was 0.46 eV (20% of the mean size) in ωB97M-V, 0.55 (23%) in ωB97M(2) and 0.35 (15%) in CCSD(T). So ωB97M-V missed our pass mark (0.5 eV and 15%). On the 26 reactions by which the slabs' methods were checked, the mean absolute error was 0.72 eV (21% of the mean size) in ωB97M-V, 0.85 (25%) in ωB97M(2) and 0.32 (9.4%) in CCSD(T). On the 3 that burn ligands, the mean absolute error was 1.68 eV (2.7% of the mean size) in ωB97M-V, 1.68 (2.7%) in ωB97M(2) and 0.32 (2.1%) in CCSD(T) (on the 1 that gave a value). No scored case had Rh or Ir.", "enthalpy_at_25_°C_eV": {"CCSD(T)": 12.31, "ωB97M-V": 13.67, "ωB97M(2)": 13.61}}}, "doses": [{"dose": "Ru(acac)2(CO)2", "sum": "Ru(acac)2(CO)2(g) → Ru(s) + 6 CO(g) + 11/2 H2(g) + 3 CHC*", "steps": [{"step": "Ru(acac)2(CO)2(g) → Ru(acac)2(CO)2*", "rev-vdW-DF2": [-2.88, 0.0, 3.6, 3.6, 3.6], "r²SCAN+rVV10": [-3.7, 0.0, 3.6, 3.6, 3.6], "optB88-vdW": [-2.76, 0.0, 3.6, 3.6, 3.6], "RPBE": [0.52, 0.52, -9.6, -8.7, -8.1]}, {"step": "Ru(acac)2(CO)2* → Ru(CH3C(O)CHC(CH2)O)(acac)(CO)2* + H*", "rev-vdW-DF2": [-1.63, 0.04, 13.0, 13.1, 13.1], "r²SCAN+rVV10": [-1.8, 0.05, 13.0, 13.1, 13.1], "optB88-vdW": [-1.52, 0.07, 13.0, 13.0, 13.0], "RPBE": [-0.78, 0.06, 13.0, 13.0, 13.1], "bonds_at_the_saddle": "C–H 1.41 Å", "log10_prefactor": 13.4}, {"step": "Ru(CH3C(O)CHC(CH2)O)(acac)(CO)2* → Ru(acac)(CO)2* + CH3C(O)CHC(CH2)O*", "note": "Its lowest proposed path had no saddle. Any further barrier is the height of a pose on that path over the lowest one.", "rev-vdW-DF2": [-0.63, 0.51, 7.4, 8.4, 9.0], "r²SCAN+rVV10": [-0.58, 0.58, 6.7, 7.7, 8.5], "optB88-vdW": [-0.45, 0.52, 7.3, 8.3, 8.9], "RPBE": [-0.52, 0.57, 6.7, 7.8, 8.5], "log10_prefactor": 12.8}, {"step": "Ru(acac)(CO)2* → Ru(acac)(CO)* + CO*", "rev-vdW-DF2": [0.14, 0.37, 10.6, 11.3, 11.9], "r²SCAN+rVV10": [0.18, 0.37, 10.5, 11.3, 11.8], "optB88-vdW": [-0.04, 0.27, 11.5, 12.1, 12.5], "RPBE": [-0.89, 0.07, 13.0, 13.1, 13.1], "bonds_at_the_saddle": "Ru–C 2.89 Å", "log10_prefactor": 14.5}, {"step": "Ru(acac)(CO)* → Ru(acac)* + CO*", "rev-vdW-DF2": [0.16, 0.18, 10.5, 10.7, 10.9], "r²SCAN+rVV10": [0.18, 0.18, 11.6, 11.6, 11.6], "optB88-vdW": [0.14, 0.27, 9.5, 9.9, 10.2], "RPBE": [0.0, 0.83, 3.6, 5.0, 6.0], "bonds_at_the_saddle": "Ru–C 2.34 Å", "log10_prefactor": 12.3}, {"step": "Ru(acac)* → Ru(CH3C(O)CHC(CH2)O)* + H*", "rev-vdW-DF2": [-0.72, 0.23, 10.7, 10.9, 11.0], "r²SCAN+rVV10": [-0.91, 0.08, 12.4, 12.2, 12.1], "optB88-vdW": [-0.56, 0.43, 8.6, 9.2, 9.5], "RPBE": [0.11, 1.06, 1.9, 3.6, 4.8], "bonds_at_the_saddle": "C–H 1.39 Å", "log10_prefactor": 12.9}, {"step": "Ru(CH3C(O)CHC(CH2)O)* → Ru* + CH3C(O)CHC(CH2)O*", "rev-vdW-DF2": [-0.05, 0.51, 7.1, 8.0, 8.7], "r²SCAN+rVV10": [-0.1, 0.51, 7.1, 8.0, 8.7], "optB88-vdW": [0.04, 0.51, 7.1, 8.0, 8.7], "RPBE": [0.18, 0.55, 6.7, 7.7, 8.4], "bonds_at_the_saddle": "Ru–O 2.33 Å", "log10_prefactor": 12.5}, {"step": "CH3C(O)CHC(CH2)O* → CH2C(O)CHC(CH2)O* + H*", "times": "2", "rev-vdW-DF2": [-0.6, 0.17, 11.9, 12.1, 12.2], "r²SCAN+rVV10": [-0.65, 0.18, 11.8, 12.0, 12.1], "optB88-vdW": [-0.53, 0.25, 11.0, 11.3, 11.5], "RPBE": [-0.47, 0.27, 10.9, 11.2, 11.4], "bonds_at_the_saddle": "C–H 1.44 Å", "log10_prefactor": 13.5}, {"step": "CH2C(O)CHC(CH2)O* → CH2C(O)CHC(CH)O* + H*", "times": "2", "rev-vdW-DF2": [0.43, 0.96, 4.6, 6.2, 7.2], "r²SCAN+rVV10": [0.42, 0.98, 4.4, 6.0, 7.1], "optB88-vdW": [0.56, 1.09, 3.3, 5.0, 6.3], "RPBE": [0.59, 1.13, 2.9, 4.7, 6.0], "bonds_at_the_saddle": "C–H 1.65 Å", "log10_prefactor": 14.6}, {"step": "CH2C(O)CHC(CH)O* → CH2C(O)CHC(C)O* + H*", "times": "2", "rev-vdW-DF2": [-0.2, 0.45, 9.4, 10.1, 10.6], "r²SCAN+rVV10": [-0.29, 0.41, 9.9, 10.5, 10.9], "optB88-vdW": [-0.16, 0.5, 8.9, 9.7, 10.2], "RPBE": [-0.2, 0.45, 9.4, 10.1, 10.5], "bonds_at_the_saddle": "C–H 1.62 Å", "log10_prefactor": 14.0}, {"step": "CH2C(O)CHC(C)O* → CH2C(CH)O* + CCO*", "times": "2", "rev-vdW-DF2": [0.13, 0.92, 5.1, 6.7, 7.9], "r²SCAN+rVV10": [0.21, 1.06, 3.6, 5.5, 6.9], "optB88-vdW": [0.12, 0.91, 5.2, 6.8, 8.0], "RPBE": [-0.25, 0.66, 7.9, 9.1, 9.9], "bonds_at_the_saddle": "C–C 1.93 Å", "log10_prefactor": 14.9}, {"step": "CH2C(CH)O* → CH2C(C)O* + H*", "times": "2", "rev-vdW-DF2": [-0.27, 0.37, 10.2, 10.7, 11.1], "r²SCAN+rVV10": [-0.33, 0.36, 10.3, 10.8, 11.2], "optB88-vdW": [-0.23, 0.41, 9.7, 10.3, 10.8], "RPBE": [-0.22, 0.41, 9.7, 10.3, 10.8], "bonds_at_the_saddle": "C–H 1.61 Å", "log10_prefactor": 14.0}, {"step": "CH2C(C)O* → CCO* + CH2*", "times": "2", "rev-vdW-DF2": [-0.27, 0.54, 8.8, 9.7, 10.3], "r²SCAN+rVV10": [-0.24, 0.63, 7.9, 9.0, 9.7], "optB88-vdW": [-0.24, 0.61, 8.1, 9.1, 9.8], "RPBE": [-0.49, 0.41, 10.3, 10.9, 11.3], "bonds_at_the_saddle": "C–C 1.91 Å", "log10_prefactor": 14.5}, {"step": "CCO* → CO* + C*", "times": "4", "rev-vdW-DF2": [-0.63, 0.38, 9.0, 9.6, 10.0], "r²SCAN+rVV10": [-0.81, 0.31, 9.7, 10.2, 10.6], "optB88-vdW": [-0.62, 0.43, 8.4, 9.2, 9.7], "RPBE": [-0.59, 0.44, 8.4, 9.1, 9.6], "bonds_at_the_saddle": "C–C 1.76 Å", "log10_prefactor": 13.0}, {"step": "CO* → CO(g)", "times": "6", "rev-vdW-DF2": [2.03, 2.03, -5.3, -1.7, 0.8], "r²SCAN+rVV10": [2.22, 2.22, -7.3, -3.4, -0.6], "optB88-vdW": [1.99, 1.99, -4.8, -1.3, 1.1], "RPBE": [1.65, 1.65, -1.2, 1.7, 3.7], "log10_prefactor": 16.2}, {"step": "CH2* → CH* + H*", "times": "2", "rev-vdW-DF2": [-0.59, 0.07, 12.9, 12.9, 13.0], "r²SCAN+rVV10": [-0.65, 0.06, 13.0, 13.0, 13.0], "optB88-vdW": [-0.57, 0.08, 12.7, 12.8, 12.8], "RPBE": [-0.55, 0.07, 12.8, 12.9, 12.9], "bonds_at_the_saddle": "C–H 1.50 Å", "log10_prefactor": 13.5}, {"step": "C* + H* → CH*", "rev-vdW-DF2": [-0.05, 0.79, 4.9, 6.4, 7.5], "r²SCAN+rVV10": [0.04, 0.86, 4.2, 5.8, 7.0], "optB88-vdW": [-0.11, 0.79, 5.0, 6.4, 7.5], "RPBE": [-0.12, 0.78, 5.1, 6.6, 7.6], "bonds_at_the_saddle": "C–H 1.62 Å", "log10_prefactor": 13.4}, {"step": "CH* + C* → CHC*", "times": "3", "rev-vdW-DF2": [0.3, 1.35, -1.4, 1.1, 2.9], "r²SCAN+rVV10": [0.41, 1.48, -2.8, 0.0, 1.9], "optB88-vdW": [0.32, 1.36, -1.5, 1.1, 2.8], "RPBE": [0.26, 1.31, -0.9, 1.5, 3.2], "bonds_at_the_saddle": "C–C 2.12 Å", "log10_prefactor": 13.0}, {"step": "2 H* → H2*, with no saddle by assumption", "times": "11/2", "note": "Many starts of H2* fell apart as they relaxed on the learned potential PET-MAD, so the simulation lets it split and rejoin with no saddle, beside any path that has one. DFT didn't test that.", "reaction_energy_eV": {"rev-vdW-DF2": 0.71, "r²SCAN+rVV10": 0.77, "optB88-vdW": 0.67, "RPBE": 0.66}}, {"step": "H2* → H2(g)", "times": "11/2", "rev-vdW-DF2": [0.52, 0.52, 9.1, 9.9, 10.5], "r²SCAN+rVV10": [0.69, 0.69, 7.3, 8.5, 9.3], "optB88-vdW": [0.44, 0.44, 9.9, 10.6, 11.1], "RPBE": [0.28, 0.28, 11.6, 12.0, 12.3], "log10_prefactor": 14.5}, {"step": "Ru* → Ru(s)", "reaction_energy_eV": {"rev-vdW-DF2": -1.34, "r²SCAN+rVV10": -1.37, "optB88-vdW": -1.26, "RPBE": -1.24}}]}, {"dose": "(CH3)2NNH2", "sum": "6 (CH3)2NNH2(g) + 3 CHC* → 6 CH3NCH2(g) + 6 HCN(g) + 15/2 H2(g)", "steps": [{"step": "(CH3)2NNH2(g) → (CH3)2NNH2*", "times": "6", "rev-vdW-DF2": [-1.81, 0.0, 5.0, 5.0, 4.9], "r²SCAN+rVV10": [-2.06, 0.0, 5.0, 5.0, 4.9], "optB88-vdW": [-1.81, 0.0, 5.0, 5.0, 4.9], "RPBE": [-0.49, 0.0, 4.5, 3.9, 3.4]}, {"step": "(CH3)2NNH2* → N(CH3)2* + NH2*", "times": "6", "rev-vdW-DF2": [-1.45, 0.34, 10.3, 10.8, 11.2], "r²SCAN+rVV10": [-1.55, 0.44, 9.3, 10.0, 10.4], "optB88-vdW": [-1.44, 0.3, 10.7, 11.2, 11.5], "RPBE": [-1.33, 0.34, 10.3, 10.8, 11.2], "bonds_at_the_saddle": "N–N 1.93 Å", "log10_prefactor": 13.8}, {"step": "N(CH3)2* → CH3NCH2* + H*", "times": "6", "rev-vdW-DF2": [-0.37, 0.41, 9.7, 10.3, 10.7], "r²SCAN+rVV10": [-0.37, 0.44, 9.4, 10.0, 10.5], "optB88-vdW": [-0.3, 0.49, 8.9, 9.6, 10.1], "RPBE": [-0.29, 0.46, 9.1, 9.8, 10.3], "bonds_at_the_saddle": "C–H 1.50 Å", "log10_prefactor": 13.9}, {"step": "CH3NCH2* → CH3NCH2(g)", "times": "6", "rev-vdW-DF2": [1.98, 1.98, -2.6, 0.9, 3.4], "r²SCAN+rVV10": [2.19, 2.19, -4.9, -0.9, 1.8], "optB88-vdW": [1.92, 1.92, -2.0, 1.4, 3.8], "RPBE": [0.87, 0.87, 9.2, 10.7, 11.7], "log10_prefactor": 18.3}, {"step": "NH2* → NH* + H*", "times": "6", "rev-vdW-DF2": [-0.68, 0.69, 7.2, 8.2, 9.0], "r²SCAN+rVV10": [-0.77, 0.69, 7.2, 8.2, 9.0], "optB88-vdW": [-0.62, 0.75, 6.6, 7.7, 8.5], "RPBE": [-0.55, 0.79, 6.1, 7.3, 8.2], "bonds_at_the_saddle": "N–H 1.36 Å", "log10_prefactor": 14.3}, {"step": "NH* → H* + N*", "times": "6", "rev-vdW-DF2": [-0.18, 1.07, 3.3, 5.1, 6.3], "r²SCAN+rVV10": [-0.25, 1.1, 3.0, 4.8, 6.1], "optB88-vdW": [-0.13, 1.12, 2.9, 4.7, 6.0], "RPBE": [-0.15, 1.09, 3.2, 5.0, 6.2], "bonds_at_the_saddle": "N–H 1.44 Å", "log10_prefactor": 14.5}, {"step": "CHC* + H* → C2H2*", "times": "3", "rev-vdW-DF2": [0.07, 0.75, 5.4, 6.8, 7.8], "r²SCAN+rVV10": [0.15, 0.8, 4.9, 6.4, 7.5], "optB88-vdW": [0.02, 0.75, 5.4, 6.9, 7.8], "RPBE": [0.01, 0.74, 5.5, 6.9, 7.9], "bonds_at_the_saddle": "C–H 1.59 Å", "log10_prefactor": 13.4}, {"step": "C2H2* → 2 CH*", "times": "3", "rev-vdW-DF2": [-0.42, 0.8, 4.8, 6.2, 7.2], "r²SCAN+rVV10": [-0.53, 0.82, 4.5, 6.0, 7.0], "optB88-vdW": [-0.45, 0.78, 5.0, 6.3, 7.3], "RPBE": [-0.38, 0.79, 4.9, 6.3, 7.3], "bonds_at_the_saddle": "C–C 2.09 Å", "log10_prefactor": 13.2}, {"step": "CH* + N* → HCN*", "times": "6", "rev-vdW-DF2": [1.1, 1.74, -5.2, -1.9, 0.4], "r²SCAN+rVV10": [1.22, 1.9, -6.9, -3.3, -0.8], "optB88-vdW": [1.12, 1.76, -5.4, -2.1, 0.2], "RPBE": [1.07, 1.7, -4.8, -1.6, 0.6], "bonds_at_the_saddle": "C–N 1.88 Å", "log10_prefactor": 13.4}, {"step": "HCN* → HCN(g)", "times": "6", "rev-vdW-DF2": [2.05, 2.05, -4.6, -0.9, 1.7], "r²SCAN+rVV10": [2.3, 2.3, -7.3, -3.1, -0.2], "optB88-vdW": [1.86, 1.86, -2.7, 0.7, 3.1], "RPBE": [1.21, 1.21, 4.3, 6.4, 8.0], "log10_prefactor": 17.1}, {"step": "2 H* → H2*", "times": "15/2", "rev-vdW-DF2": [0.71, 0.75, 5.9, 7.5, 8.5], "r²SCAN+rVV10": [0.77, 0.79, 5.4, 7.0, 8.2], "optB88-vdW": [0.67, 0.72, 6.4, 7.9, 8.9], "RPBE": [0.66, 0.7, 6.5, 7.9, 9.0], "bonds_at_the_saddle": "H–H 1.18 Å", "log10_prefactor": 14.1}, {"step": "H2* → H2(g)", "times": "15/2", "values": "as above"}]}]}, "competing_reactions": {"fastest_steps_of_each_reactant_and_ligand": {"Ru(acac)2(CO)2*": [{"step": "Ru(acac)2(CO)2* → Ru(CH3C(O)CHC(CH2)O)(acac)(CO)2* + H*", "values": "as above"}, {"step": "Ru(acac)2(CO)2* → Ru(acac)2(CO)* + CO*", "rev-vdW-DF2": [-1.41, 0.1, 11.3, 11.6, 11.8], "r²SCAN+rVV10": [-1.51, 0.24, 9.8, 10.4, 10.8], "optB88-vdW": [-1.33, 0.02, 12.2, 12.3, 12.4], "RPBE": [-0.73, 0.04, 12.0, 12.2, 12.3], "bonds_at_the_saddle": "Ru–C 2.38 Å", "log10_prefactor": 12.5}, {"step": "Ru(acac)2(CO)2* → Ru(acac)(CO)2* + acac*", "note": "Its top is the highest of several saddles.", "rev-vdW-DF2": [-1.73, 0.7, 5.7, 7.0, 8.0], "r²SCAN+rVV10": [-1.67, 0.76, 5.0, 6.5, 7.6], "optB88-vdW": [-1.52, 0.62, 6.5, 7.7, 8.6], "RPBE": [-0.88, 0.78, 4.8, 6.3, 7.4], "bonds_at_the_saddle": "Ru–O 2.09 Å", "log10_prefactor": 13.2}, {"step": "Ru(acac)2(CO)2* → Ru(acac)2(CO)2(g)", "rev-vdW-DF2": [2.88, 2.88, -10.0, -4.5, -0.7], "r²SCAN+rVV10": [3.7, 3.7, -18.8, -11.7, -6.8], "optB88-vdW": [2.76, 2.76, -8.8, -3.5, 0.2], "RPBE": [-0.52, 0.0, 13.0, 13.1, 13.1], "log10_prefactor": 20.8}], "(CH3)2NNH2*": [{"step": "(CH3)2NNH2* → N(CH3)2* + NH2*", "values": "as above"}, {"step": "(CH3)2NNH2* → CH3N(CH2)NH2* + H*", "rev-vdW-DF2": [-0.5, 0.55, 8.1, 8.9, 9.5], "r²SCAN+rVV10": [-0.57, 0.54, 8.2, 9.0, 9.5], "optB88-vdW": [-0.39, 0.66, 7.0, 7.9, 8.6], "RPBE": [-0.31, 0.7, 6.5, 7.6, 8.3], "bonds_at_the_saddle": "C–H 1.45 Å", "log10_prefactor": 13.7}, {"step": "(CH3)2NNH2* → (CH3)2NNH2(g)", "rev-vdW-DF2": [1.81, 1.81, -0.5, 2.6, 4.8], "r²SCAN+rVV10": [2.06, 2.06, -3.3, 0.4, 2.9], "optB88-vdW": [1.81, 1.81, -0.5, 2.6, 4.8], "RPBE": [0.49, 0.49, 13.0, 13.1, 13.1], "log10_prefactor": 18.5}], "acac*": [{"step": "acac* → CH3C(O)CHC(CH2)O* + H*", "rev-vdW-DF2": [-0.54, 0.24, 12.0, 12.2, 12.4], "r²SCAN+rVV10": [-0.72, 0.12, 13.0, 13.1, 13.1], "optB88-vdW": [-0.45, 0.34, 11.0, 11.4, 11.7], "RPBE": [-0.41, 0.34, 11.0, 11.4, 11.7], "bonds_at_the_saddle": "C–H 1.43 Å", "log10_prefactor": 14.4}], "CO*": [{"step": "CO* → CO(g)", "values": "as above"}, {"step": "CO* → C* + O*", "rev-vdW-DF2": [-0.25, 2.03, -8.7, -5.1, -2.5], "r²SCAN+rVV10": [-0.44, 2.07, -9.1, -5.4, -2.8], "optB88-vdW": [-0.18, 2.13, -9.8, -5.9, -3.2], "RPBE": [0.21, 2.42, -12.9, -8.5, -5.4], "bonds_at_the_saddle": "C–O 1.77 Å", "log10_prefactor": 12.8}]}, "the_precursor_alone": {"about": "One dose and purge of the precursor on the clean face at 400 °C, in rev-vdW-DF2's simulation.", "gases_given_off_less_taken_up_per_nm2": {"H2(g)": 13, "CO(g)": 11, "Ru(acac)2(CO)2(g)": -1.9}, "left_on_each_nm2": {"C2*": 5.2, "C*": 0.55, "CHC*": 0.12, "CH*": 0.067}, "one_of_its_routes": "Ru(acac)2(CO)2(g) → Ru(s) + 6 CO(g) + 7 H2(g) + 3 C2*", "steps": [{"step": "Ru(acac)2(CO)2(g) → Ru(acac)2(CO)2*", "values": "as above"}, {"step": "Ru(acac)2(CO)2* → Ru(CH3C(O)CHC(CH2)O)(acac)(CO)2* + H*", "values": "as above"}, {"step": "Ru(CH3C(O)CHC(CH2)O)(acac)(CO)2* → Ru(acac)(CO)2* + CH3C(O)CHC(CH2)O*", "values": "as above"}, {"step": "Ru(acac)(CO)2* → Ru(acac)(CO)* + CO*", "values": "as above"}, {"step": "Ru(acac)(CO)* → Ru(acac)* + CO*", "values": "as above"}, {"step": "Ru(acac)* → Ru(CH3C(O)CHC(CH2)O)* + H*", "values": "as above"}, {"step": "Ru(CH3C(O)CHC(CH2)O)* → Ru* + CH3C(O)CHC(CH2)O*", "values": "as above"}, {"step": "CH3C(O)CHC(CH2)O* → CH2C(O)CHC(CH2)O* + H*", "times": "2", "values": "as above"}, {"step": "CH2C(O)CHC(CH2)O* → CH2C(O)CHC(CH)O* + H*", "times": "2", "values": "as above"}, {"step": "CH2C(O)CHC(CH)O* → CH2C(O)CHC(C)O* + H*", "times": "2", "values": "as above"}, {"step": "CH2C(O)CHC(C)O* → CH2C(CH)O* + CCO*", "times": "2", "values": "as above"}, {"step": "CH2C(CH)O* → CH2C(C)O* + H*", "times": "2", "values": "as above"}, {"step": "CH2C(C)O* → CCO* + CH2*", "times": "2", "values": "as above"}, {"step": "CCO* → CO* + C*", "times": "4", "values": "as above"}, {"step": "CO* → CO(g)", "times": "6", "values": "as above"}, {"step": "CH2* → CH* + H*", "times": "2", "values": "as above"}, {"step": "Ru* → Ru(s)", "values": "as above"}, {"step": "CH* + C* → CHC*", "times": "3", "values": "as above"}, {"step": "CHC* → C2* + H*", "times": "3", "rev-vdW-DF2": [0.48, 1.31, 0.7, 2.9, 4.5], "r²SCAN+rVV10": [0.42, 1.31, 0.7, 2.9, 4.5], "optB88-vdW": [0.52, 1.35, 0.3, 2.6, 4.2], "RPBE": [0.55, 1.37, 0.0, 2.4, 4.0], "bonds_at_the_saddle": "C–H 1.60 Å", "log10_prefactor": 14.4}, {"step": "C* + H* → CH*", "values": "as above"}, {"step": "2 H* → H2*, with no saddle by assumption", "times": "7", "values": "as above"}, {"step": "H2* → H2(g)", "times": "7", "values": "as above"}]}, "by_thermodynamics": {"about": "Each reactant's most favourable overall reaction by itself or with the film, whatever its rate, among the calculated solids and this network's gases, by rev-vdW-DF2's free energy at 300 °C.", "Ru(acac)2(CO)2": {"reaction": "Ru(acac)2(CO)2(g) → Ru(s) + 11/2 C(s) + 3 CO2(g) + 7/2 CH4(g)", "electronic energy, and free energy at 200, 300 and 400 °C with each gas at 1 bar, in eV": {"rev-vdW-DF2": [-3.04, -6.67, -7.35, -8.02], "r²SCAN+rVV10": [-2.85, -6.47, -7.16, -7.82], "optB88-vdW": [-2.87, -6.49, -7.18, -7.85], "RPBE": [-3.36, -6.99, -7.67, -8.34]}, "agreement": "The functionals agree on the sign at 300 °C, where they differ by up to 0.51 eV, or 7% of its mean size."}, "(CH3)2NNH2": {"reaction": "(CH3)2NNH2(g) → N2(g) + 2 CH4(g)", "electronic energy, and free energy at 200, 300 and 400 °C with each gas at 1 bar, in eV": {"rev-vdW-DF2": [-1.71, -3.26, -3.54, -3.81], "r²SCAN+rVV10": [-1.76, -3.32, -3.59, -3.87], "optB88-vdW": [-1.83, -3.38, -3.66, -3.94], "RPBE": [-2.3, -3.86, -4.13, -4.41]}, "agreement": "The functionals agree on the sign at 300 °C, where they differ by up to 0.59 eV, or 16% of its mean size."}}, "decomposition_in_the_gas": {"method": "Single points in Gaussian bases in our DFT code, on PBE0-D3(BJ) structures, for the single steps that a search with the learned potential OrbMol-v2 found likeliest. Saddles have transition-state theory's rates, and bonds that break without one a ceiling, from rejoining at every collision. The rates are for 10 Pa of the vapour in 100 Pa of N2, and are forward ones alone, so less is lost where the products rejoin. Surfaces, chains and routes of several steps aren't counted, and can be far faster. Against 5 measured rates of silanes' and aluminium alkyls' eliminations at high pressure, the rates were off by a mean factor of 18.1 in ωB97M-V, 19.8 in PBE0-D3(BJ) and 86.0 in r²SCAN-D4. As free-energy barriers, in ωB97M-V, 8 differences between them of over 0.2 eV (0.68 on average) were 29% off, and 100% had the right sign. So ωB97M-V missed our pass mark (tenfold, with differences under 50% off and 85% right in sign). No transition metal's rate was checked, nor the slowing at low pressure. These rates aren't in the simulation.", "Ru(acac)2(CO)2": {"fastest_at_400_°C": "Ru(acac)2(CO)2 → Ru(acac)2(CO) + CO", "log10 of a ceiling on the calculated channels' forward rate per second at 200, 300 and 400 °C": {"ωB97M-V": [0.8, 3.8, 5.8], "PBE0-D3(BJ)": [-1.2, 2.2, 4.5], "r²SCAN-D4": [-3.8, 0.0, 2.6], "ωB97M(2)": [-1.1, 2.2, 4.6], "CCSD(T)": [-0.4, 2.8, 5.1]}}, "(CH3)2NNH2": {"fastest_at_400_°C": "(CH3)2NNH2 → N(CH3)2 + NH2", "log10 of a ceiling on the calculated channels' forward rate per second at 200, 300 and 400 °C": {"ωB97M-V": [-9.6, -4.9, -1.7], "PBE0-D3(BJ)": [-8.5, -4.0, -1.1], "r²SCAN-D4": [-6.3, -2.5, 0.1], "ωB97M(2)": [-10.2, -5.3, -2.0], "CCSD(T)": [-9.4, -4.7, -1.6]}}}}, "simulated_growth": {"about": "Simulated every 25 °C. Growth is the metal's atoms a nm² in the last cycle, and counts from 0.15. It's unlimited, as in chemical vapour deposition, if it's over 30 or if a dose of the precursor by itself still deposits over a quarter as much after 200 to 1,900 s of it, on the shared steps, which lack any traps or routes that this cycle's add. That deposit may then still be changing, by tenfold or more. What one reactant deposits otherwise is named at about that share, and etching is a net loss of the metal. Such rates assume an endless supply of gas. Self-limited growth needn't be saturated, since the cycle may clear the residues that stop a reactant by itself. A window is where growth is self-limited, the metal's share of the deposit is within 9 at.% of the film's, the precursor doesn't go on depositing with its residues, and no foreign solid is named. One is named only if it's favoured at the end of every dose (in unlimited growth, of the precursor's), among the elements and the incomplete set of compounds, nearly all binary, that were calculated. The face also has to hold over one atom a nm² of each of its foreign elements, even if only in whole ligands, so a solid may be favoured within a window too. Of several, the one that gains most for each of its atoms is named, though another may be more stable. All four functionals put every checked deposition from a halide, a carbonyl or RuO4 too far uphill, by about half of its enthalpy's mean size, so a lack of growth, or etching, may be false even where they agree.", "doubt": "The precursor's carbon has no sink in the model's main runs, so any that stays shuts the face, and limits the growth by assumption. A lack of deposition by the precursor alone, or a window's upper end, is therefore no sign that it's stable. In the other limit, if its carbon can also become graphite with no barrier, which may be too easy, the precursor alone first goes on depositing at 175 °C in rev-vdW-DF2. Only bare C atoms and chains become graphite, so any other fragments can jam the face, and delay that by over 100 K.", "rev-vdW-DF2": {"outcomes": {"50 to 325 °C": "no growth of Ru, with solid C favoured", "350 to 650 °C": "self-limited growth, with solid C favoured"}, "°C": [100, 150, 200, 250, 300, 350, 400], "Ru in a cycle": [0, 0, 0, 0.008, 0.073, 0.22, 0.73], "Ru from the precursor alone, with no sink for its carbon": [0, 0, 0, 0, 0, 0, 0], "Ru from the precursor alone, if its residues can form solids, and its carbon graphite, with no barrier": [0, 0.061, 2.5, 49, 460, 2900, 14000], "still_changing_in_the_last_cycle": "50 °C", "C left in broken ligands by its first dose": [12, 14, 18, 14, 12, 12, 11], "at_325_°C_where_the_cycles_give_no_growth": {"left_on_each_nm2": {"N*": 3.9, "C2*": 3.0, "CHC*": 1.6, "CH*": 0.89}, "most_limiting_step": "CH3NCH2* → CH3NCH2(g), in the dose and purge of (CH3)2NNH2. Its barrier on the bare face is 1.98 eV. Made ten times faster both ways, it raises the growth a few cycles later from 0.13 to 0.48, the most of 37 tried that pile up no residue. Over the last 20 of 200 more cycles the mean growth is 0.48 with that haste, and 0.13 without."}}, "r²SCAN+rVV10": {"outcomes": {"50 to 375 °C": "no growth of Ru, with solid C favoured", "400 to 650 °C": "self-limited growth, with solid C favoured"}, "°C": [100, 150, 200, 250, 300, 350, 400], "Ru in a cycle": [0, 0, 0, 0, 0.0071, 0.068, 0.22], "Ru from the precursor alone, with no sink for its carbon": [0, 0, 0, 0, 0, 0, 0], "Ru from the precursor alone, if its residues can form solids, and its carbon graphite, with no barrier": [0, 0.011, 0.47, 11, 160, 1400, 8300], "C left in broken ligands by its first dose": [13, 12, 16, 16, 12, 12, 12], "at_375_°C_where_the_cycles_give_no_growth": {"left_on_each_nm2": {"N*": 4.0, "C2*": 3.9, "CHC*": 0.93, "C*": 0.87}, "most_limiting_step": "CH3NCH2* → CH3NCH2(g), in the dose and purge of (CH3)2NNH2. Its barrier on the bare face is 2.19 eV. Made ten times faster both ways, it raises the growth a few cycles later from 0.13 to 0.49, the most of 29 tried that pile up no residue. Over the last 20 of 200 more cycles the mean growth is 0.49 with that haste, and 0.13 without."}}, "optB88-vdW": {"outcomes": {"50 to 250 °C": "no growth of Ru, with solid C favoured", "275 to 650 °C": "self-limited growth, with solid C favoured"}, "°C": [100, 150, 200, 250, 300, 350, 400], "Ru in a cycle": [0, 0, 0, 0.1, 0.46, 0.94, 1.3], "Ru from the precursor alone, with no sink for its carbon": [0, 0, 0, 0, 0, 0, 0], "Ru from the precursor alone, if its residues can form solids, and its carbon graphite, with no barrier": [0, 0.21, 8.0, 130, 960, 4900, 22000], "C left in broken ligands by its first dose": [12, 15, 17, 12, 12, 11, 11], "at_250_°C_where_the_cycles_give_no_growth": {"left_on_each_nm2": {"N*": 4.7, "CHC*": 3.3, "CH*": 2.9, "C2*": 0.76}, "most_limiting_step": "CH3NCH2* → CH3NCH2(g), in the dose and purge of (CH3)2NNH2. Its barrier on the bare face is 1.92 eV. Made ten times faster both ways, it raises the growth a few cycles later from 0.1 to 0.38, the most of 34 tried that pile up no residue. Over the last 20 of 200 more cycles the mean growth is 0.38 with that haste, and 0.1 without."}}, "RPBE": {"outcomes": {"50 to 275 °C": "no growth of Ru, with solid C favoured", "300 to 650 °C": "no growth of Ru"}, "°C": [100, 150, 200, 250, 300, 350, 400], "Ru in a cycle": [0, 0, 0, 0, 0, 0, 0], "Ru from the precursor alone, with no sink for its carbon": [0, 0, 0, 0, 0, 0, 0], "Ru from the precursor alone, if its residues can form solids, and its carbon graphite, with no barrier": [0, 0, 0, 0, 0, 0, 0], "C left in broken ligands by its first dose": [0, 0, 0, 0, 0, 0, 0], "at_400_°C_where_the_cycles_give_no_growth": {"left_on_each_nm2": {"N*": 5.8, "CN*": 0.52}, "most_limiting_step": "Ru(acac)2(CO)2* → Ru(CH3C(O)CHC(CH2)O)(acac)(CO)2* + H*, in the dose and purge of Ru(acac)2(CO)2. Its barrier on the bare face is 0.06 eV. Made ten times faster both ways, it raises the growth a few cycles later from 8.2e-08 to 1.5e-07, the most of 51 tried that pile up no residue. Over the last 20 of 200 more cycles the mean growth is 1.5e-07 with that haste, and 8.2e-08 without."}}, "rev-vdW-DF2, if every adsorbate crowds every other": {"50 to 275 °C": "no growth of Ru, with solid C favoured", "300 to 375 °C": "self-limited growth, with solid C favoured", "400 to 425 °C": "no growth of Ru", "450 to 650 °C": "self-limited growth"}}, "one_simulated_cycle": {"about": "Cycle 5 of rev-vdW-DF2's simulation at 375 °C, on each nm². Only the largest amounts are given.", "doses": [{"dose": "Ru(acac)2(CO)2", "gases_given_off_less_taken_up": {"H2(g)": 2.6, "CO(g)": 2.4, "Ru(acac)2(CO)2(g)": -0.39, "HCN(g)": 0.24}, "left_after_its_purge": {"C2*": 5.0, "N*": 3.6, "C*": 0.57, "CHC*": 0.31, "CH*": 0.17}}, {"dose": "(CH3)2NNH2", "gases_given_off_less_taken_up": {"H2(g)": 40000, "HCN(g)": 27000, "(CH3)2NNH2(g)": -13000, "CH3NCH2(g)": 2.1, "C2H4(g)": 0.084, "C2H2(g)": 0.06, "NH3(g)": 0.028}, "left_after_its_purge": {"N*": 3.9, "C2*": 3.5, "C*": 1.6, "CHC*": 0.23, "CH*": 0.12}}]}, "simulated_window_up_to_400_°C": {"rev-vdW-DF2": "none", "r²SCAN+rVV10": "none", "optB88-vdW": "none", "RPBE": "none", "agreement": "No functional has one.", "rev-vdW-DF2, if every adsorbate crowds every other": "none", "self-limited growth, without the window's other conditions": {"rev-vdW-DF2": "350 to 400 °C", "r²SCAN+rVV10": "400 °C", "optB88-vdW": "275 to 400 °C", "RPBE": "none"}}}